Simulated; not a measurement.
{"formula": "ZnSc2Se4", "space_group": "Fd-3m", "property": "electronic permittivity and Born charges", "method": {"name": "HSE06 perturbation theory, with the ions held, on the structure from r²SCAN", "program": "dft", "known_error": "In our tests of HSE06 on 19 crystals without moments, the electronic permittivity was typically 2% from the measured one, and at worst 35% too low."}, "notes": ["The indices and the reflectance, at normal incidence, hold well below the gap and above the vibrations, and the polarisability is by Clausius and Mossotti's relation.", "Tensors have x along a and y in the plane of a and b, and a Born tensor is that of the atom at its site's listed position, with a row for each direction of the field.", "The structure's stability wasn't tested in HSE06."], "caution": "Some of these results are doubtful; see the notes after them.", "values": {"electronic_permittivity": 7.19, "refractive_index": 2.68, "principal_refractive_indices": [2.682, 2.682, 2.682], "birefringence": 0.0, "reflectance_below_the_gap": 0.209, "electronic_polarisability_Å3_per_formula_unit": 26.8, "electronic_permittivity_tensor": [[7.19, 0, 0], [0, 7.19, 0], [0, 0, 7.19]], "born_charges_e": [{"site": "Zn", "mean": 2.68}, {"site": "Sc", "mean": 3.5, "tensor": [[3.5, 0.52, 0.52], [0.52, 3.5, 0.52], [0.52, 0.52, 3.5]]}, {"site": "Se", "mean": -2.42, "tensor": [[-2.42, -0.24, -0.24], [-0.24, -2.42, -0.24], [-0.24, -0.24, -2.42]]}]}, "structure": {"origin_choice": 2, "cell": {"a": 10.999}, "sites": [["Zn", "8a", 0.125, 0.125, 0.125], ["Sc", "16d", 0.5, 0.5, 0.5], ["Se", "32e", 0.2545, 0.2545, 0.2545]], "relaxed_in": "r²SCAN", "starting_structure": "a calculated one from the Materials Project"}, "ground_state": {"method": "r²SCAN", "program": "dft", "energy_above_hull_meV_per_atom": 14, "magnetic_order": "none"}, "notes_on_the_results": {"notes": ["The DFT code puts the error of ε∞ from its k-points at 0.11, or 1.5% of its mean, which is within the 5% that we allow.", "Where the gap without exact exchange is narrow or closed, as it is here, HSE06's electronic permittivity can be far off.", "The remaining notes are on the crystal's structure and ground state.", "At its size, the gap in r²SCAN is typically 20 to 40% too narrow, by our tests, and can be under half the real one."]}, "run_times": {"this_property": ["HSE06 single point (14 atoms, 3×3×3 k-mesh): 27 s on 16 vCPUs (Intel Xeon).", "HSE06 DFPT permittivity and Born charges with their ground state (14 atoms, 3×3×3 k-mesh, 6×6×6 k-mesh for the field's response in a reduced basis, 2×2×2 k-mesh for the exact exchange in that response): 8.9 min on 32 vCPUs (Intel Xeon).", "Together these used 4.8 vCPU-hours."]}}